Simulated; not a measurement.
{"formula": "Hf4ZrPd", "space_group": "P4/mmm", "property": "Bader charges", "method": {"name": "r²SCAN, with Bader's analysis of the density", "program": "our DFT code", "known_error": "In our tests on over 100 crystals, our DFT code's and VASP's mean charges of an element differed by 0.01 e in the median, and by about 0.3 e at most, in perchlorates, where our DFT code's match a calculation with all the electrons."}, "notes": ["Sites are numbered by element in the order of the structure's list, and are given only where an element's atoms differ by 0.05 e or more.", "A Bader charge is not an oxidation state: in a salt it's usually smaller, and in an alloy it also counts how the atoms share the space.", "Our own script averages the atoms' charges, and gives any maximum of the density on a bond between two like atoms of a non-metal or metalloid to those atoms.", "Electrons between the atoms, as in an electride, count as an atom's unless the density has a maximum there.", "The values leave out spin–orbit coupling."], "values": {"mean_charges_e": {"Hf": 0.41, "Zr": 0.13, "Pd": -1.46}, "charges_of_unlike_sites_e": {"Hf1": 0.72, "Hf2": 0.11}, "mean_basin_volumes_Å3": {"Hf": 20.1, "Zr": 22.5, "Pd": 22.0}, "electrons_outside_the_atoms_per_formula_unit": 0.32}, "structure": {"cell": {"a": 3.182, "c": 12.468}, "sites": [["Hf", "2g", 0, 0, 0.3556], ["Hf", "2h", 0.5, 0.5, 0.1865], ["Zr", "1a", 0, 0, 0], ["Pd", "1d", 0.5, 0.5, 0.5]], "relaxed_in": "r²SCAN", "starting_structure": "a calculated one from the Alexandria database"}, "ground_state": {"method": "r²SCAN", "program": "our DFT code", "energy_above_hull_meV_per_atom": 49, "magnetic_order": "none"}, "notes_on_the_results": {"notes": ["The density has maxima away from the nuclei, whose 0.32 electrons per formula unit belong to no atom."]}, "run_times": {"this_property": ["Our DFT code, r²SCAN single point with Bader charges (6 atoms, 676 k-points): 43 s on 4 vCPUs (AMD EPYC)."]}}